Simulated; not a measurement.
{"formula": "Cs4PbO4", "space_group": "P2_1/c", "property": "effective masses", "method": {"name": "r²SCAN+rVV10 without spin–orbit coupling or phonons, as the bare bands' conductivity masses, averaged over each edge's carriers at 300 K", "program": "The DFT code and BoltzTraP2 26.3.1", "known_error": "We have no test on bands as narrow as its holes', whose masses depend strongly on the functional, and whose real carriers often hop as small polarons, while in our tests the electrons' masses of 12 semiconductors were 8% off HSE06's."}, "notes": ["A carrier's mass is the harmonic mean over directions.", "The distance to the next band is the least at one k-point, among the states within 0.1 eV of the edge.", "A density-of-states mass gives the effective density of states at 300 K, and can lie under the conductivity mass where a band isn't parabolic.", "The remaining notes are on the crystal's structure and ground state.", "The gap in r²SCAN+rVV10 is typically 20 to 30% too narrow, by our tests."], "caution": "The crystal's structure or ground state is in some doubt; see the notes after the results.", "values": {"electron_mass_mₑ": 0.55, "electron_masses_by_direction_mₑ": {"at 2° from the normal to the ab plane": 0.53, "along b": 0.54, "at 2° from a": 0.58}, "electron_density_of_states_mass_mₑ": 0.53, "effective_density_of_conduction_states_at_300_K_per_cm3": 9.6e+18, "conduction_bottom_at": "Γ", "distance_to_the_next_conduction_band_eV": 0.56, "hole_mass_mₑ": 18, "hole_masses_by_direction_mₑ": {"at 6° from [10−1]": 17, "along b": 18, "at 7° from [101]": 21}, "hole_density_of_states_mass_mₑ": 9.4, "effective_density_of_valence_states_at_300_K_per_cm3": 7.3e+20, "valence_top_at": "Γ", "distance_to_the_next_valence_band_eV": 0.0}, "structure": {"cell": {"a": 11.854, "b": 7.273, "c": 11.62, "beta": 111.54}, "sites": [["Cs", "4e", 0.0682, 0.0759, 0.2119], ["Cs", "4e", 0.1568, 0.6155, 0.0713], ["Cs", "4e", 0.3772, 0.6778, 0.8942], ["Cs", "4e", 0.4161, 0.1818, 0.7852], ["Pb", "4e", 0.2376, 0.1188, 0.9879], ["O", "4e", 0.0727, 0.2271, 0.9787], ["O", "4e", 0.2024, 0.5203, 0.3216], ["O", "4e", 0.3239, 0.5447, 0.6438], ["O", "4e", 0.3523, 0.1581, 0.5001]], "relaxed_in": "r²SCAN+rVV10", "starting_structure": "a calculated one from the Materials Project"}, "ground_state": {"method": "r²SCAN+rVV10", "program": "dft", "energy_above_hull_meV_per_atom": 0, "magnetic_order": "none"}, "notes_on_the_results": {"notes": ["The interpolation failed our checks on a uniform k-mesh of 60 points, so these masses are from one of 150, with any finer points near the band edges.", "The remaining notes are on the crystal's structure and ground state.", "Only estimates put some other structures of this formula higher, so one may still be lower. They rest partly on a stored DFT result in the DFT code's r²SCAN, shifted by a fit to the scale of the DFT code's r²SCAN+rVV10, and partly on a structure that a learned potential relaxed, and DFT didn't."]}, "run_times": {"this_property": ["r²SCAN+rVV10 single point with band energies, 10 runs (36 atoms, 12 k-points): from 19 s (bands at 22 k-points) to 2.5 min (bands at 590 k-points) on 16 vCPUs (AMD EPYC), summing to 14 min.", "BoltzTraP2, band interpolation and Boltzmann transport, 2 runs (36 atoms, 26 bands): 6 s (227 irreducible k-points) and 9 s (932 irreducible k-points) on 4 vCPUs (AMD EPYC).", "Together these used 3.8 vCPU-hours."]}}